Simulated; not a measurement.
{"fragment": "SiH2I", "formula": "SiH2I", "covered_by": "Br*, 12 in the cell, or 8.8 a nm²", "face": "C54-TiSi₂(111)", "about": "Part of a network of reactions for the thermal atomic layer deposition of TiSi2 on itself. The slab was cut from the crystal at rev-vdW-DF2's lattice (a = 4.805, b = 8.267, c = 8.541 Å), and is 6.9 Å thick, with its lowest 42% of atoms held and Si outermost. In rev-vdW-DF2 it had the lowest surface energy of 26 endings of 9 low-index faces that aren't polar, each in its smallest cell, at chemical potentials midway between those of the film's equilibria with its two neighbouring solids. In rev-vdW-DF2's tests of this slab with Cl, CO and an adatom, a finer k-mesh than the energies' moved an energy of adsorption by up to 0.01 eV (1.1%), a wider cell (where the site was the same) by 0.006 eV (0.5%), and more held layers by 0.04 eV (3.5%), where the percentages are of those energies' mean size. The film is taken to be this form of the crystal, though it may grow in another, or be amorphous.", "method": "Plane-wave PAW DFT in our DFT code. rev-vdW-DF2 made the structures and vibrations, from starts that learned potentials proposed, and r²SCAN+rVV10, optB88-vdW and RPBE are single points on those structures. optB88-vdW is close kin to rev-vdW-DF2, so their agreement shows little. RPBE has no dispersion, so it binds large fragments too weakly, to the slab and to each other. A star marks what is adsorbed. Energies are electronic, with no zero-point energy unless they say so. PET-MAD ran with D3 dispersion. The slab is Ti24Si48, with its lowest 30 atoms held, in a cell of 1.36 nm² by 25 Å, with a dipole correction. Its k-mesh is 2×2 shifted for structures and 3×3 for energies, which are extrapolated from a Gaussian smearing of 0.2 eV. Each energy had a search for lower electronic states. rev-vdW-DF2's also tested for a magnet, and the other methods have spin only where it found one. In a bond or a structure the slab's atoms are marked (s) and the layer's (l), and z is from the slab's highest atom under the layer alone. Atoms count as bonded within 1.22 times the sum of their covalent radii plus 0.1 Å, and hollows of different stacking aren't told apart. Wavenumbers are with the slab held still, so by the reduced mass the stretch of a bond to one of its atoms is too low, by up to about half where that atom is much the lighter. The layer is held still too, so the stretch of a heavy atom's bond to one of its light atoms can be several times too low. The layer's copies are spectators, and whatever the equation names is added to them. Every structure has that same count, which stay whole on the slab but are arranged anew, and its energy is taken against the layer alone, as its own search arranged it, which needn't be the lowest way. What is added can squeeze the spectators into the rest of a small cell, which can cost more than on a wide face at this coverage. Only a metal atom that is added, bare or in a complex, may bond to spectators, and not if one of its ligands is their like. Any other bond to one counts as another species, and so as another step. Whether such a layer would form, or last at a process's temperature, isn't tested here.", "the_layer_alone_in_rev-vdW-DF2": {"copies_by_their_bonds": {"Br to 1 Si and 1 Ti": 5, "Br to 1 Si": 4, "Br to 1 Si and 2 Ti": 2, "Br to 2 Si and 1 Ti": 1}, "it_rebuilds_the_face": "It moves atoms of the slab by up to about 1.8 Å."}, "known_errors": ["Against 9 binding energies of H, O and small molecules on Ru, Rh and Ir, derived from measurements, the mean absolute error was 0.33 eV (29% of the mean size) in rev-vdW-DF2, 0.49 (43%) in r²SCAN+rVV10, 0.33 (29%) in optB88-vdW and 0.29 (25%) in RPBE. In rev-vdW-DF2, all of them were too strong. RPBE's error is mostly that of NH₃ and two alkanes, which it binds too weakly or not at all. In rev-vdW-DF2, 7 differences between them of over 0.2 eV (0.61 on average) were 25% off, and 100% had the right sign. So rev-vdW-DF2 missed our pass mark (0.2 eV and 25%, with differences under 50% off and 85% right in sign). Trends between faces are barely tested. No measured case had a halogen, a precursor or a large ligand, or was on Mo or a compound.", "That check is of clean faces. Among spectators only two values were checked, water's binding among O on Ru and CO's barrier to burning among O on Rh (with 0.44 of a layer, against the measured 0.5), and the mean absolute error was 0.18 eV (20% of the mean size) in rev-vdW-DF2, 0.33 (37%) in r²SCAN+rVV10, 0.18 (21%) in optB88-vdW and 0.27 (30%) in RPBE. These are too few for a pass.", "A lower arrangement may exist. A fragment that is no step's reactant has seldom had such a start.", "Of 161 random states and tops on covered faces, a search twice as long from another seed found one lower by over 0.1 eV for 29 (18%), by 1.12 eV at most, and only a higher one for 25. It found one for 1 of the 2 that had none.", "In 14 random cases with no spin in the narrower cells, VASP's r²SCAN+rVV10 gave the saddles' heights over their two ends within 0.008 eV of this program's on average (1.0% of their mean size), and 0.04 eV at worst."], "search": "The learned potential PET-MAD relaxed 124 starts, and then 64 changes to the lowest. Some were set aside, as a spectator rose out of contact with the slab (32 starts); one of the slab's atoms left its site (26 starts); it bonded to a spectator (7 starts); it broke up (4 starts). Another learned potential relaxed the lowest again. DFT relaxed 4 of the proposed structures.", "reaction": "SiH4(g) + HI(g) → SiH2I* + 1.5 H2(g)", "its_energy_eV": {"covered": {"rev-vdW-DF2": -0.83, "r²SCAN+rVV10": -0.78, "optB88-vdW": -0.81, "RPBE": 0.38, "range": "1.21 eV, 173% of their mean size (0.05 eV without RPBE)", "signs": "differ, but only by RPBE's"}, "clean": {"rev-vdW-DF2": -1.49, "r²SCAN+rVV10": -1.47, "optB88-vdW": -1.46, "RPBE": -0.79}}, "rise_from_the_clean_face_eV": {"rev-vdW-DF2": 0.66, "r²SCAN+rVV10": 0.69, "optB88-vdW": 0.64, "RPBE": 1.18, "range": "0.54 eV, 68% of their mean size (0.05 eV without RPBE)", "signs": "agree"}, "in_rev-vdW-DF2": {"bonded": "Si to 1 Si", "bonded_on_the_clean_face": "Si to 1 Si and 1 Ti; I to 1 Si", "bonds_to_the_slab_Å": {"Si1–Si(s)": [2.4]}, "own_bonds_Å": {"Si1–H2": 1.49, "Si1–H3": 1.49, "Si1–I4": 2.47}, "bader_charge_e": 0.08, "bader_charges_e": {"Si1": 1.82, "H2": -0.62, "H3": -0.62, "I4": -0.49}, "work_function_eV": {"the_layer_alone": 5.2, "with_it": 5.16}, "wavenumbers_cm-1": "22 36 59 136 236 351 424 629 715 876 2155 2179", "to_the_nearest_spectators_Å": ["H2–Br(l) 2.85", "Si1–Br(l) 3.45", "Si1–Br(l) 3.58"], "structure_Å": "Si1 0.00 0.00 2.15; H2 -1.16 -0.94 2.21; H3 1.23 -0.71 2.61; I4 -0.43 1.74 3.85; Si(s) 0.29 0.76 -0.11; Br(l) -2.30 -2.51 0.13; Br(l) -3.05 1.11 0.98; Br(l) 3.34 -0.02 0.86"}, "doubts": ["Some of these results are doubtful; see the notes after them."], "notes_on_the_results": {"doubts": ["SiH2I*, with the layer, moves an atom of the slab by about 2.34 Å, so it doesn't simply lie on the face as that was cut.", "In rev-vdW-DF2 1 of 4 starts of SiH2I* didn't stay as they were. The lowest of those moved an atom of the surface by 2.4 Å, 0.16 eV below the given state, which may be short-lived.", "The layer itself may not last. In rev-vdW-DF2 a structure of it in which one of the slab's atoms left its site lay 0.65 eV lower, and was set aside."]}, "run_times": ["a search for a fragment's layers with the learned potential PET-MAD (96 atoms): 2,700 s on 16 vCPUs (AMD EPYC).", "anneals by molecular dynamics, and relaxations with a learned potential, and not DFT (84 atoms): 110 s on one shared H100.", "relaxations with a learned potential, and not DFT, 2 runs (84 to 88 atoms): 2 to 3 s each on one shared H100.", "rev-vdW-DF2 relaxation of a slab in our DFT code, 9 runs (84 to 88 atoms): 79 to 349 s each on 16 vCPUs (AMD EPYC, Intel Xeon).", "rev-vdW-DF2 single point on a slab in our DFT code, with a search for lower electronic states, 4 runs (84 to 88 atoms): 20 to 773 s each on 16 vCPUs (AMD EPYC, Intel Xeon).", "a search for a fragment's poses with the learned potential PET-MAD (76 atoms): 209 s on 16 vCPUs (AMD EPYC).", "a search for a fragment's poses among spectators with the learned potential PET-MAD (88 atoms): 726 s on 16 vCPUs (AMD EPYC).", "r²SCAN+rVV10 single point on a slab in our DFT code, with a search for lower electronic states, 2 runs (84 to 88 atoms): 177 to 221 s each on 16 vCPUs (Intel Xeon).", "optB88-vdW single point on a slab in our DFT code, with a search for lower electronic states, 2 runs (84 to 88 atoms): 40 to 135 s each on 16 vCPUs (AMD EPYC, Intel Xeon).", "RPBE single point on a slab in our DFT code, with a search for lower electronic states, 2 runs (84 to 88 atoms): 33 to 41 s each on 16 vCPUs (AMD EPYC).", "rev-vdW-DF2 force constants of an adsorbate by finite differences in our DFT code (88 atoms): 268 s on 16 vCPUs (AMD EPYC)."]}